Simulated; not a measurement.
{"step": "Si2Cl6* → 2 SiCl3*", "covered_by": "CH3*, 12 in the cell, or 8.8 a nm²", "face": "C54-TiSi₂(111)", "about": "Part of a network of reactions for the thermal atomic layer deposition of TiSi2 on itself. The slab was cut from the crystal at rev-vdW-DF2's lattice (a = 4.805, b = 8.267, c = 8.541 Å), and is 6.9 Å thick, with its lowest 42% of atoms held and Si outermost. In rev-vdW-DF2 it had the lowest surface energy of 26 endings of 9 low-index faces that aren't polar, each in its smallest cell, at chemical potentials midway between those of the film's equilibria with its two neighbouring solids. In rev-vdW-DF2's tests of this slab with Cl, CO and an adatom, a finer k-mesh than the energies' moved an energy of adsorption by up to 0.01 eV (1.1%), a wider cell (where the site was the same) by 0.006 eV (0.5%), and more held layers by 0.04 eV (3.5%), where the percentages are of those energies' mean size. The film is taken to be this form of the crystal, though it may grow in another, or be amorphous.", "method": "Plane-wave PAW DFT in our DFT code. rev-vdW-DF2 made the structures and vibrations, from starts that learned potentials proposed, and r²SCAN+rVV10, optB88-vdW and RPBE are single points on those structures. optB88-vdW is close kin to rev-vdW-DF2, so their agreement shows little. RPBE has no dispersion, so it binds large fragments too weakly, to the slab and to each other. A star marks what is adsorbed. Energies are electronic, with no zero-point energy unless they say so. PET-MAD ran with D3 dispersion. The slab is Ti24Si48, with its lowest 30 atoms held, in a cell of 1.36 nm² by 25 Å, with a dipole correction. Its k-mesh is 2×2 shifted for structures and 3×3 for energies, which are extrapolated from a Gaussian smearing of 0.2 eV. Each energy had a search for lower electronic states. rev-vdW-DF2's also tested for a magnet, and the other methods have spin only where it found one. In a bond or a structure the slab's atoms are marked (s) and the layer's (l), and z is from the slab's highest atom under the layer alone. Atoms count as bonded within 1.22 times the sum of their covalent radii plus 0.1 Å, and hollows of different stacking aren't told apart. Wavenumbers are with the slab held still, so by the reduced mass the stretch of a bond to one of its atoms is too low, by up to about half where that atom is much the lighter. The layer is held still too, so the stretch of a heavy atom's bond to one of its light atoms can be several times too low. The layer's copies are spectators, and whatever the equation names is added to them. Every structure has that same count, which stay whole on the slab but are arranged anew, and its energy is taken against the layer alone, as its own search arranged it, which needn't be the lowest way. What is added can squeeze the spectators into the rest of a small cell, which can cost more than on a wide face at this coverage. Only a metal atom that is added, bare or in a complex, may bond to spectators, and not if one of its ligands is their like. Any other bond to one counts as another species, and so as another step. Whether such a layer would form, or last at a process's temperature, isn't tested here. Each reactant and product is at its lowest found, in a cell of its own with the whole layer. But Si2Cl6* was sought by landing the free molecule, so a lower form may lie behind a barrier. A path may pass through such a form, and the values still count from the given one.", "the_layer_alone_in_rev-vdW-DF2": {"copies_by_their_bonds": {"C to 1 Si": 8, "C to 1 Si and 1 Ti; H to 1 Ti": 4}, "it_rebuilds_the_face": "It moves atoms of the slab by up to about 1.4 Å."}, "search": "The learned potential PET-MAD began 36 scans and 80 guesses with the bonds half made, tried tops in 80 further arrangements of the spectators, and refined the lowest. DFT tried 1 of its lowest paths, and a lower one may exist. Moves between sites, of the spectators too, are taken to be faster than the step.", "known_errors": ["Against 15 barriers of small molecules on Ru, Rh, Ir and NiAl, derived from measurements (three are those of functionals that match molecular beams, one of them RPBE), the mean absolute error was 0.41 eV (46% of the mean size) in rev-vdW-DF2, 0.50 (55%) in r²SCAN+rVV10, 0.35 (39%) in optB88-vdW and 0.16 (18%) in RPBE. On average rev-vdW-DF2 put the 7 from the gas 0.56 eV (77%) too low, the 5 splittings on the surface 0.29 eV (31%) too low and the 3 recombinations 0.28 eV (22%) too high. In rev-vdW-DF2, 29 differences between them of over 0.2 eV (0.87 on average) were 58% off, and 86% had the right sign. So rev-vdW-DF2 missed our pass mark (0.2 eV and 25%, with differences under 50% off and 85% right in sign). RPBE met it. Trends between faces are barely tested. No measured case had a halogen, a precursor or a large ligand, or was on Mo or a silicide.", "That check is of clean faces. Among spectators only two values were checked, water's binding among O on Ru and CO's barrier to burning among O on Rh (with 0.44 of a layer, against the measured 0.5), and the mean absolute error was 0.18 eV (20% of the mean size) in rev-vdW-DF2, 0.33 (37%) in r²SCAN+rVV10, 0.18 (21%) in optB88-vdW and 0.27 (30%) in RPBE. These are too few for a pass.", "A lower arrangement may exist. A fragment that is no step's reactant has seldom had such a start.", "Of 161 random states and tops on covered faces, a search twice as long from another seed found one lower by over 0.1 eV for 29 (18%), by 1.12 eV at most, and only a higher one for 25. It found one for 1 of the 2 that had none.", "In 14 random cases with no spin in the narrower cells, VASP's r²SCAN+rVV10 gave the saddles' heights over their two ends within 0.008 eV of this program's on average (1.0% of their mean size), and 0.04 eV at worst."], "outcome": "On the lowest proposed path DFT couldn't converge this step's saddle, so the barrier is only an estimate, which may be too high or too low. The top is no stationary point: DFT relaxed it with its reacting coordinates held where PET-MAD's path was highest, and with springs on any other bond within the adsorbate that was about to part. ", "in_rev-vdW-DF2": {"apart": {"Si2Cl6*": "it lies clear of the slab"}, "at_the_top": {"bonds_to_the_slab_Å": {"Si2–Ti(s)": [2.52], "Si2–Si(s)": [2.7, 2.78], "Cl3–Si(s)": [2.21]}, "own_bonds_Å": {"Cl1–Si2": 2.15, "Si2–Cl3": 2.59, "Si2–Cl4": 2.17, "Si5–Cl6": 2.14, "Si5–Cl7": 2.12, "Si5–Cl8": 2.17}, "bader_charge_e": -1.42, "bader_charges_e": {"Cl1": -0.69, "Si2": 1.18, "Cl3": -0.7, "Cl4": -0.73, "Si5": 1.7, "Cl6": -0.73, "Cl7": -0.71, "Cl8": -0.73}, "work_function_eV": {"the_layer_alone": 3.79, "with_it": 5.21}, "wavenumbers_cm-1": "31 41 49 56 73 80 93 108 119 144 151 155 168 176 180 192 218 222 295 367 383 422 438 455", "to_the_nearest_spectators_Å": ["Cl8–H(l) 2.47", "Cl8–H(l) 2.52", "Cl1–H(l) 2.53"], "structure_Å": "Cl1 0.00 0.00 2.58; Si2 -0.19 -1.28 0.86; Cl3 -2.64 -0.61 1.40; Cl4 0.65 -2.99 1.90; Si5 -2.29 -3.44 2.78; Cl6 -1.70 -5.29 3.68; Cl7 -2.02 -2.15 4.44; Cl8 -4.46 -3.56 2.81; Ti(s) 0.02 -1.29 -1.64; Si(s) -1.60 -3.07 -0.59; Si(s) 1.90 0.18 -0.24; Si(s) -3.96 0.12 -0.21; H(l) -4.84 -5.77 1.76; H(l) -5.95 -3.70 0.78; H(l) 0.71 1.90 1.06"}}, "notes": ["The clean face's top is no saddle.", "In RPBE the reactant lies above the free molecule at this structure, so barriers and rates from that state mean little there."], "notes_on_the_results": {"doubts": ["Si2Cl6*, with the layer, moves an atom of the slab by about 1.42 Å, so it doesn't simply lie on the face as that was cut.", "The top, with the layer, moves an atom of the slab by about 1.38 Å, so it doesn't simply lie on the face as that was cut."]}, "run_times": ["a search for a fragment's layers with the learned potential PET-MAD (168 atoms): 6,295 s on 16 vCPUs (AMD EPYC).", "anneals by molecular dynamics, and relaxations with a learned potential, and not DFT (120 atoms): 109 s on one shared H100.", "relaxations with a learned potential, and not DFT (120 atoms): 1 s on one shared H100.", "rev-vdW-DF2 relaxation of a slab in our DFT code, 5 runs (120 atoms): 94 to 348 s each on 16 vCPUs (AMD EPYC, Intel Xeon).", "rev-vdW-DF2 single point on a slab in our DFT code, with a search for lower electronic states, 4 runs (120 to 128 atoms): 26 to 712 s each on 16 vCPUs (AMD EPYC, Intel Xeon).", "a search for a fragment's poses with the learned potential PET-MAD (80 atoms): 564 s on 16 vCPUs (AMD EPYC).", "a search for a step's saddles with the learned potential PET-MAD, 2 runs (80 to 128 atoms): 3,281 to 4,296 s each on 16 vCPUs (AMD EPYC, Intel Xeon).", "a search for a fragment's poses among spectators with the learned potential PET-MAD (128 atoms): 965 s on 16 vCPUs (AMD EPYC).", "rev-vdW-DF2 search for a saddle and its ends in our DFT code, with the learned potential PET-MAD choosing the steps (128 atoms): 2,594 s on 16 vCPUs (Intel Xeon).", "r²SCAN+rVV10 single point on a slab in our DFT code, with a search for lower electronic states, 2 runs (120 to 128 atoms): 132 to 140 s each on 16 vCPUs (AMD EPYC).", "optB88-vdW single point on a slab in our DFT code, with a search for lower electronic states, 2 runs (120 to 128 atoms): 38 to 79 s each on 16 vCPUs (AMD EPYC, Intel Xeon).", "RPBE single point on a slab in our DFT code, with a search for lower electronic states, 2 runs (120 to 128 atoms): 42 to 50 s each on 16 vCPUs (AMD EPYC, Intel Xeon).", "rev-vdW-DF2 force constants of an adsorbate by finite differences in our DFT code, 2 runs (128 atoms): 461 to 533 s each on 16 vCPUs (AMD EPYC, Intel Xeon)."]}